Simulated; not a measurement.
{"formula": "BaCaMg2Si2", "space_group": "P-3m1", "property": "orbital make-up of the electronic states", "method": {"name": "r²SCAN, with Löwdin's projections of the states", "program": "our DFT code", "known_error": "In our tests on 61 crystals, our DFT code and VASP agreed within 0.05 eV on a centre and 1 point on a share nine times in ten, but another choice of orbitals often changes a share by 10 to 60% of itself, and typically moves a centre by 0.1 eV, or by 0.3 for an early metal's d and 0.7 for a metal's p."}, "notes": ["Our DFT code projects the states on free atoms' orbitals, made orthogonal by Löwdin's method, and our own script averages over energy, so counts and shares are approximate.", "A shell's centre is the mean energy of the middle 80% of its filled states, over all its element's atoms, and its marks are the means around their 10% and 90% points. Its count includes its share of the bonds, so a formally empty shell has one too.", "Energies are from the Fermi level, and states are counted down to −17 eV. A shell may have gaps between its marks, so its centre is a mean and needn't be a level. Weight in a distant band can pull a mark far out, and the centre too.", "Densities of states are of both spins, and are converged to about 5%, except beside narrow peaks and in dips. Those at the Fermi level are averaged over about 0.1 eV, so beside a steep edge they take in its tail.", "The rest of the states lies in shells that aren't named, such as most elements' outer s, or in no orbital, as between the atoms. Most metals' empty p shells aren't projected on, so their neighbours' counts and shares take in part of that weight.", "The empty d shells of Ba and Ca are projected on for the shares, and not for the counts.", "The d shells of Ba and Ca are wide enough to take in part of the neighbours' states, so their weight at the Fermi level can be too high.", "These states are calculated without spin–orbit coupling, which would split Ba 5p."], "structure": {"cell": {"a": 4.704, "c": 8.171}, "sites": [["Ba", "1a", 0, 0, 0], ["Ca", "1b", 0, 0, 0.5], ["Mg", "2d", "1/3", "2/3", 0.3237], ["Si", "2d", "1/3", "2/3", 0.7121]], "relaxed_in": "r²SCAN", "starting_structure": "a calculated one from the Alexandria database"}, "values": {"filled_shells": {"Ba 5p": {"electrons_per_atom": 6.0, "centre_eV": -13.89, "lower_mark_eV": -14.0, "upper_mark_eV": -13.8}, "Si 3p": {"electrons_per_atom": 4.4, "centre_eV": -1.87, "lower_mark_eV": -3.6, "upper_mark_eV": -0.7}}, "states_at_the_fermi_level_per_eV_per_atom": 0.1, "mean_states_per_eV_per_atom_in_ranges_from_the_fermi_level": {"−1.5 to 0 eV": 0.49, "−0.3 to 0 eV": 0.092, "0 to 0.3 eV": 0.11, "0 to 1.5 eV": 0.36}, "shares_at_the_fermi_level_percent": {"Ba 5d": 35, "Si 3p": 34, "Ca 3d": 11, "the rest": 20}, "states_at_the_fermi_level_per_eV_per_atom_of_its_element": {"Ba 5d": 0.22, "Ca 3d": 0.068, "Si 3p": 0.1}}, "ground_state": {"method": "r²SCAN", "program": "our DFT code", "energy_above_hull_meV_per_atom": 65, "magnetic_order": "none"}, "notes_on_the_results": {"notes": ["Within 1.5 eV of the Fermi level the density of states, per eV and atom and averaged over about 0.1 eV, is highest (1.09) at −1.45 eV. It stays above half of that from −1.98 to −1.23 eV, which reaches beyond those 1.5 eV. Within 1.5 eV of the Fermi level it is lowest (0.086) at −0.10 eV."]}, "run_times": {"this_property": ["Our DFT code, r²SCAN single point with density of states, 2 runs (6 atoms, 405 k-points, 2,048-point k-mesh for the density of states): 8 to 10 s each on 16 vCPUs (AMD EPYC).", "Of these, the runs added for the analysis of the shells (methods run: r²SCAN) used 2.1 vCPU-minutes.", "Of these, the runs added for the analysis of the Fermi level (methods run: r²SCAN) used 2.7 vCPU-minutes.", "A calculation may also rest on runs that weren't added for it."]}}